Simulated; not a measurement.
{"formula": "K2Cm2Ti3O10", "space_group": "I4/mmm", "property": "electric field gradients and quadrupole couplings", "method": {"name": "r²SCAN", "program": "dft", "known_error": "In our tests on 74 crystals, none a known magnet or with a U, 83 quadrupole couplings lay typically 10% from the measured ones, but small ones can be far off, and in four salts with nearly degenerate d orbitals Fe's Mössbauer splittings were mostly 1.6 to 3 times too large."}, "notes": ["The gradients are for atoms at rest. Vzz is the tensor's principal value of largest size. A coupling is the size of eQVzz/h, for the isotope's tabulated quadrupole moment Q (Stone, IAEA, INDC(NDS)-0833, 2021). A site's number counts its element's sites in the structure's order.", "Spin–orbit coupling is left out, which can move the gradients at and beside Cm. In our tests it moved some heavy elements' by next to nothing, and Bi's in Bi₂Se₃ by over half.", "The gradients are those of the magnetic state, whose order, uneven filling of the orbitals or slight distortion can give a site a gradient or an asymmetry that the structure's symmetry forbids. Where it makes a site's atoms differ, the largest is given. An NQR line leaves out the hyperfine field of that order, which would split it.", "The remaining notes are on the crystal's structure and ground state.", "Nearly all the compounds of Cm from which the hull is built are copies of like elements' compounds, so a missing competing phase is likelier than usual.", "The gap in r²SCAN is typically 20 to 30% too narrow, by our tests.", "With spin–orbit coupling a gap in r²SCAN is usually too narrow, so it needn't be nearer the real one than the gap without.", "r²SCAN can choose the wrong magnetic order, or give one to a crystal that really has none."], "caution": "The crystal's structure or ground state is in some doubt; see the notes after the results.", "values": {"sites": {"K": {"Vzz_1e21_V_per_m2": 1.38, "asymmetry": 0.0, "isotope": "39K", "quadrupole_coupling_size_MHz": 2.01, "highest_NQR_line_MHz": 1.0}, "Cm": {"Vzz_1e21_V_per_m2": null}, "Ti1": {"Vzz_1e21_V_per_m2": -2.54, "asymmetry": 0.0, "Vzz_axis": "along c (towards a neighbouring O)", "isotope": "49Ti", "quadrupole_coupling_size_MHz": 15.2, "highest_NQR_line_MHz": 3.25}, "Ti2": {"Vzz_1e21_V_per_m2": -3.03, "asymmetry": 0.0, "Vzz_axis": "along c (towards a neighbouring O)", "isotope": "49Ti", "quadrupole_coupling_size_MHz": 18.1, "highest_NQR_line_MHz": 3.88}, "O1": {"Vzz_1e21_V_per_m2": 0.47, "asymmetry": 0.34, "isotope": "17O", "quadrupole_coupling_size_MHz": 0.294, "highest_NQR_line_MHz": 0.086}, "O2": {"Vzz_1e21_V_per_m2": -1.32, "asymmetry": 0.0, "isotope": "17O", "quadrupole_coupling_size_MHz": 0.817, "highest_NQR_line_MHz": 0.245}, "O3": {"Vzz_1e21_V_per_m2": -1.85, "asymmetry": 0.0, "isotope": "17O", "quadrupole_coupling_size_MHz": 1.15, "highest_NQR_line_MHz": 0.344}, "O4": {"Vzz_1e21_V_per_m2": -1.94, "asymmetry": 0.48, "isotope": "17O", "quadrupole_coupling_size_MHz": 1.2, "highest_NQR_line_MHz": 0.346}}}, "structure": {"cell": {"a": 3.856, "c": 29.533}, "sites": [["K", "4e", 0, 0, 0.2921], ["Cm", "4e", 0, 0, 0.4281], ["Ti", "2a", 0, 0, 0], ["Ti", "4e", 0, 0, 0.1394], ["O", "4c", 0, 0.5, 0], ["O", "4e", 0, 0, 0.0646], ["O", "4e", 0, 0, 0.1986], ["O", "8g", 0, 0.5, 0.1257]], "relaxed_in": "r²SCAN", "starting_structure": "a guess, made by putting other elements into another crystal's structure, with its cell estimated from like compounds, by learned potentials and a fit to DFT's volumes"}, "ground_state": {"method": "r²SCAN", "program": "dft", "energy_above_hull_meV_per_atom": 15, "magnetic_order": "antiferromagnetic"}, "notes_on_the_results": {"notes": ["In 10²¹ V/m², Vzz comes out as +7.51 (asymmetry 0.00) at Cm. That isn't given as a value, since the f shell may be partly filled, and this calculation can't be relied on for which of its orbitals are filled.", "The remaining notes are on the crystal's structure and ground state.", "The ground state's band edges weren't searched for again with spin–orbit coupling, so its gap with that may be too wide."]}, "run_times": {"this_property": ["r²SCAN single point with electric field gradients (34 atoms, 100 k-points, spin-polarised): 37 s on 16 vCPUs (Intel Xeon)."]}}